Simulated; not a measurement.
{"formula": "RbSmO2", "space_group": "R-3m", "property": "point defect", "of": {"defect": "interstitial Sm"}, "method": {"name": "HSE06 supercell at one k-point, with the atoms held where r²SCAN left them after a search in PBEsol, and corrected for its size, with the 4f electrons of Sm held in the core, as many as Sm³⁺ has", "program": "VASP 6.6.1, with our DFT code for the band gap and the permittivities, and pydefect 0.10.1 for the correction", "known_error": "This sort of defect wasn't checked systematically, but donors' levels deeper than 0.1 eV were 0.3 eV from measured ones on average, and anion vacancies' 0.5 eV; any level at which the 4f shell of Sm gains or loses an electron is missing, and so is any charge that needs one."}, "notes": ["Charges from +3 to +1 were calculated, in a supercell of 48 atoms whose images lie 9.9 Å apart. There, at one mean-value k-point, away from Γ, VASP relaxed ten defect structures with PBEsol, and then, with r²SCAN, the best at each charge that the defect held. A relaxation stops, often at its first step in the second functional, once it is predicted to gain under 4 meV more in the first or 8 meV in the second, and that gain is counted. One that runs out of steps may have up to 50 meV left. The size correction (after Kumagai and Oba) uses a static permittivity of 10.3 to 19.0 by axis.", "Each charge's spin was chosen at a k-point that splits degenerate levels, and in PBEsol unless another came close there, so a higher one may be the true one. Only its likeliest places were calculated, so a lower one may have been missed. Only the nearest neighbours are listed, so longer bonds may be left out.", "The remaining notes are on the crystal's structure and ground state.", "Sm is calculated as trivalent, with its 4f electrons held in the core, so their moment and levels are left out. Its PAW file is pslibrary's, regenerated with an added f projector that was set by agreement with VASP.", "Sm's empty 4f level may really lie below the conduction band, and narrow the gap.", "The gap in r²SCAN is usually too narrow, unless a real 4f level lies inside it."], "caution": "Some of these results are doubtful; see the notes after them.", "values": {"host_band_gap_eV": 4.93, "stable_charges": [3, 2, 1, 0], "further_charges_may_be_stable": true, "transition_levels": [{"charges": "+3/+2", "above_valence_band_eV": 4.01, "below_conduction_band_eV": 0.92}, {"charges": "+2/+1", "above_valence_band_eV": 4.28, "below_conduction_band_eV": 0.65}, {"charges": "+1/0", "above_valence_band_eV": null, "below_conduction_band_eV": null}]}, "structure": {"cell": {"a": 3.582, "c": 19.619}, "sites": [["Rb", "3a", 0, 0, 0], ["Sm", "3b", 0, 0, 0.5], ["O", "6c", 0, 0, 0.2267]], "relaxed_in": "r²SCAN", "starting_structure": "a measured one from the Crystallography Open Database"}, "ground_state": {"method": "r²SCAN", "program": "our DFT code", "energy_above_hull_meV_per_atom": 0, "magnetic_order_without_4f_moments": "none"}, "notes_on_the_results": {"notes": ["VASP then ran HSE06 on three of the defect's structures and on the perfect cell, with the atoms held. Those are the states that were stable in r²SCAN or might become so, and the hybrid hasn't tested any other charge. The valence-band top is the perfect cell's highest level, moved by r²SCAN's step from its k-point to the true top, and the gap of 4.9 eV is HSE06's by our DFT code. The 4f electrons of Sm are held in the core, so any band edge, level or trapping that they would bring is left out.", "As the Fermi level rises through the gap, the defect's charge goes from +3 to +2, then +1, then 0. (+3/+2) lies 4.01 eV above the valence-band top and 0.92 eV below the conduction-band bottom. (+2/+1) lies 4.28 eV above the valence-band top and 0.65 eV below the conduction-band bottom. (+1/0) isn't settled: at a charge of 0, a further electron may well be held like the one before it, but this method can't show by how much. It isn't known whether the defect can turn negative.", "Counting from the valence-band top, the study from r²SCAN's energies, in the same gap, has (+3/+2) at 3.93 eV; (+2/+1) at 4.25 eV; (+1/0) not settled.", "At a charge of +3, it has 4 O at 2.20 to 2.34 Å, and 3 Rb atoms have moved 0.7 Å away from it. At a charge of +2, with one unpaired electron and 37% of the atoms' spin on one Sm, it has 4 O at 2.25 to 2.42 Å, and 3 Rb atoms have moved 0.7 to 0.8 Å away from it. At a charge of +1, with two unpaired electrons and 39% of the atoms' spin on one Sm, it has 4 O at 2.34 to 2.48 Å, and 3 Rb atoms have moved 0.7 to 0.8 Å away from it.", "HSE06 often makes so wide a gap too narrow, by a few tenths of an eV or, in the widest, by over 2 eV, so levels may lie further from one edge or both than is given, and one just inside the true gap may be missed.", "Another form of this crystal is 1 meV per atom lower, so this one may be unstable to a distortion that this supercell can't hold."]}, "run_times": {"this_property": ["Our DFT code, r²SCAN single point (4 atoms, 196 k-points): 5 s on 4 vCPUs (Intel Xeon).", "Our DFT code, HSE06 single point with band energies (4 atoms, 81 k-points, bands at 3 k-points): 22 s on 16 vCPUs (Intel Xeon).", "Our DFT code, r²SCAN single point with band energies (4 atoms, 256 k-points, bands at 4 k-points): 4 s on 4 vCPUs (Intel Xeon).", "Our DFT code, r²SCAN DFPT Γ-point phonons, permittivity and Born charges with their ground state (4 atoms, 196 k-points, 256-point k-mesh for the field's response in a reduced basis, 672-point k-mesh for the sum of the electric susceptibility): 3.6 min on 4 vCPUs (Intel Xeon).", "pydefect, finite-size charge corrections, 16 runs: 2 to 3 s each on 4 vCPUs (Intel Xeon), summing to 34 s.", "Its runs, timed or not, include those on the perfect crystal, and the semilocal search for the defect's structures."]}}